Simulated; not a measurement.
{"property": "migration barrier of a dopant or an impurity", "host": "ZrSiO4", "host_structure": "zircon-type", "guest": "H", "defect": "interstitial H", "charge": -1, "unpaired_electrons": 0, "choice_of_charge": "A rough first look in r²SCAN tried the charges +1 and −1. This one was taken as the lowest of those over part of the gap. It needn't be the stable one at a given Fermi level.", "definition": "The highest point of the lowest path that was found on which the guest can travel without end in at least one direction, counted from the defect's lowest form (a form is a relaxed local minimum), at a fixed charge and spin. As for diffusion in equilibrium, the path needn't pass through that form, though a guest that starts there has to get out of it first. The guest may take a host atom's site while that atom stays beside it (within 3.3 Å for the lowest form, unless the path has a lower one, and about 4.7 Å on the way, or 0.3 Å more in the larger cell). It leaves out the energy to form the defect, and any trapping at others.", "method": "Plane-wave PAW DFT in our DFT code, on the host's r²SCAN lattice, with the supercell fixed and all atoms free. Forms were relaxed from many starts and joined by climbing-image elastic bands, in r²SCAN at 420 eV, in 96 sites with one mean-value k-point. The search then went on from its low forms and hops in 324 sites with the Γ point. In all it took 51 relaxations and 17 bands in r²SCAN. r²SCAN's barrier is from single points on the deciding structures, at 520 eV with one mean-value k-point. HSE06's adds to each of those the change from r²SCAN to HSE06 in the 96-site cell, where both relaxed the forms and the bands. HSE06 had no search of its own. The barrier has no spin polarisation. Single points at 420 eV, with the searches' k-points, then tested the lowest form and the highest saddle against r²SCAN's triplet and, if that lay under 2.5 eV above, against a start with opposite spins. Warnings about magnetism can come from those. A charged cell has a uniform background, and no correction, which would nearly cancel in a barrier. There is no zero-point, thermal, spin–orbit or added dispersion term.", "known_errors": "Against measured barriers of interstitials, r²SCAN missed 13 in covalent semiconductors, mostly silicon, by 0.11 eV on average (at worst 0.75 too low); 5 of H, Li and He in TiO₂, SnO₂ and In₂O₃ by 0.42 eV on average (at worst 1.15 too low); and 10 loosely measured ones, most in nitrides, by 0.43 eV on average (at worst 1.15 too low). HSE06 did about as well. None was of a halogen or in HfO₂, ZrO₂ or Al₂O₃, and a measured barrier can include trapping or be along a harder direction. The search can miss a lower form or path. A second one, with other random starts and twice the effort, moved 3 of 97 barriers by over 0.1 eV. VASP, on the same structures, came within 0.02 eV of 18 r²SCAN barriers of closed-shell defects in hosts with a gap, on average, and 0.11 at worst.", "migration_barrier_eV": {"r2SCAN": 0.38, "HSE06": 0.41}, "r2SCAN_barrier_is_for_travel": "in all three dimensions", "directions": {"about": "These are r²SCAN's as relaxed, and those by extent count from form A. Directions and planes are in the conventional cell, and stand for their equivalents, which together may span more dimensions than one path does. All but the lowest had a lighter search, and so are upper bounds.", "r2SCAN_barriers_by_extent_of_travel_eV": {"in all three dimensions": 0.38}}, "path": {"about": "Structures and energies here are r²SCAN's as relaxed, before the final single points, and energies count from form A. A letter stands for all of a form's copies by symmetry, and a hop may be taken either way. Up to five of the lowest forms are listed, with those on the path. Other atoms than those named may lie well off their sites.", "forms": {"A": {"r2SCAN_energy_eV": 0.0, "is": "H between the sites. Nearest to the guest are 2 Si at 1.61 Å and 2 O at 2.04 Å."}, "B": {"r2SCAN_energy_eV": 0.38, "is": "H between the sites. Nearest to the guest are 1 Si at 1.47 Å and 2 O at 2.09 to 2.10 Å."}, "C": {"r2SCAN_energy_eV": 0.49, "is": "H between the sites. Nearest to the guest are 2 Zr at 1.99 Å and 4 O at 2.11 to 2.19 Å."}, "D": {"r2SCAN_energy_eV": 0.59, "is": "H between the sites. Nearest to the guest are 1 Zr at 1.79 Å and 2 O at 2.08 Å."}, "E": {"r2SCAN_energy_eV": 2.85, "is": "H between the sites. Nearest to the guest are 1 O at 0.99 Å."}}, "hops": [{"hop": 1, "between": ["A", "A"], "largest_moves": "H by 2.8 Å", "r2SCAN_energies_along_it_eV": [0.0, 0.12, 0.34, 0.38, 0.34, 0.24, 0.08, 0.0], "is_the_highest": true}], "a_sequence_of_hops_that_repeats": [1], "at_the_highest_saddle": "Nearest to the guest are 1 Si at 1.47 Å and 2 O at 2.10 Å."}, "r2SCAN_as_relaxed_by_sites_in_the_supercell_eV": {"96": 0.38, "324": 0.38, "96, for the larger cell's form and saddle": 0.38}, "structures": {"about": "The cells are the host's r²SCAN ones. The atoms are those within 4.5 Å of the guest, in Å from it, as r²SCAN relaxed them. The saddle needn't lie beside the lowest form.", "space_group": "I4_1/amd (141)", "conventional_cell_ang": [[6.624, 0.0, 0.0], [0.0, 6.624, 0.0], [0.0, 0.0, 5.988]], "supercell_ang": [[-9.935, 9.935, 8.982], [9.935, -9.935, 8.982], [9.935, 9.935, -8.982]], "lowest_form": ["H 0.00 0.00 0.00", "Si -1.46 0.00 0.69", "Si 1.46 0.00 -0.69", "O -0.43 0.00 2.00", "O 0.43 0.00 -2.00", "O -1.77 1.24 -0.36", "O 1.77 1.24 0.36", "O 1.77 -1.25 0.36", "O -1.77 -1.25 -0.36", "Zr 1.69 0.00 2.28", "Zr -1.69 0.00 -2.28", "O -2.78 0.00 1.78", "O 2.78 0.00 -1.78", "O -0.44 3.28 1.17", "O 0.44 3.28 -1.17", "O -0.44 -3.28 1.17", "O 0.44 -3.28 -1.17", "Zr 1.66 3.29 0.76", "Zr -1.66 3.29 -0.76", "Zr 1.66 -3.29 0.76", "Zr -1.66 -3.29 -0.76", "O 1.67 2.09 2.70", "O -1.67 2.09 -2.70", "O 1.67 -2.10 2.70", "O -1.67 -2.10 -2.70", "Zr -1.64 0.00 3.74", "Zr 1.64 0.00 -3.74", "O -3.78 0.00 -1.87", "O 3.78 0.00 1.87", "O 0.46 0.00 4.22", "O -0.46 0.00 -4.22", "O -1.67 2.11 3.34", "O 1.67 2.11 -3.34", "O -1.67 -2.12 3.34", "O 1.67 -2.12 -3.34", "Si -1.66 3.31 2.25", "Si 1.66 3.31 -2.25", "Si -1.66 -3.31 2.25", "Si 1.66 -3.32 -2.25"], "highest_saddle": ["H 0.00 0.00 0.00", "Si -1.04 -1.04 0.00", "O -1.66 0.00 1.28", "O 0.00 -1.66 -1.28", "O -0.01 2.21 -0.40", "O 2.21 -0.01 0.40", "O -2.35 -1.11 -1.07", "O -1.11 -2.35 1.07", "Si -1.21 2.10 -1.49", "Si 2.10 -1.21 1.49", "Zr -1.25 2.05 1.53", "Zr 2.05 -1.25 -1.53", "O -1.14 0.87 -2.56", "O 0.87 -1.15 2.56", "O 0.86 2.04 1.92", "O 2.05 0.86 -1.92", "Zr 2.08 2.08 0.00", "O -2.44 2.08 -0.43", "O 2.08 -2.44 0.43", "Zr -1.27 -1.19 2.98", "Zr -1.19 -1.27 -2.98", "O -1.20 0.89 3.48", "O 0.89 -1.20 -3.48", "Si 2.08 2.09 2.99", "Si 2.09 2.08 -2.99", "O 3.30 2.10 1.92", "O 2.10 3.30 -1.92", "O -1.24 3.31 -2.57", "O 3.31 -1.24 2.57", "O -3.34 2.16 1.93", "O 2.16 -3.34 -1.93"]}, "warnings_in_any_run_including_those_set_aside": {"cutoff_below_recommended": "The cutoff of 420 eV is below the recommended 500 eV.", "changed_orbitals": "An atom's p, d or f electrons moved to other orbitals or atoms between two SCF runs.", "neb_electronic_states": "The barrier may be based on energies from two different electronic states."}, "run_times": ["a first look at one charge, with several r²SCAN relaxations side by side, in our DFT code (97 atoms): 168 s on 16 vCPUs (AMD EPYC).", "a stretch of the search, which is many r²SCAN relaxations and elastic bands, in our DFT code, 2 runs (97 to 325 atoms): 1,337 to 1,827 s each on 16 vCPUs (AMD EPYC).", "r²SCAN single point, in our DFT code, 2 runs (97 atoms): 20 to 25 s each on 16 vCPUs (AMD EPYC).", "r²SCAN single point, at the higher cutoff and on the finer mesh, in our DFT code, 2 runs (325 atoms): 105 to 109 s each on 16 vCPUs (AMD EPYC).", "relaxations in r²SCAN and then in HSE06, in our DFT code (97 atoms): 70 s on 16 vCPUs (AMD EPYC).", "elastic bands in r²SCAN and then in HSE06, with their ends' relaxations, in our DFT code (97 atoms): 341 s on 16 vCPUs (AMD EPYC).", "HSE06 single point, in our DFT code (97 atoms): 64 s on 16 vCPUs (AMD EPYC).", "r²SCAN single points that test a closed shell against spin-polarised states, in our DFT code, 3 runs (97 to 325 atoms): 58 to 321 s each on 16 vCPUs (AMD EPYC)."]}